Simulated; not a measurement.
{"material": "amorphous GeO₂", "defect": "Cl in place of O", "method": "These results are calculated by density functional theory, in the hybrid HSE06 unless a key names another functional. The film is modelled by 6 periodic cells, with no surface, which were chosen from 11 for a low energy and a wide gap. First the learned potential PET-MAD-S 1.6 quenched them from the melt at about 60 K/ps, with springs to keep hot anions from pairing. r²SCAN then aged each by keeping whichever of over 100 local disturbances lowered it, and r²SCAN+rVV10 relaxed it to zero stress. Plain r²SCAN then relaxed its atoms once more. Each site is a random O atom of a cell. The film only relaxes about the defect, and isn't melted or annealed with it, so an impurity that was there during growth may be bonded otherwise. Our plane-wave PAW DFT code relaxed each charge at fixed volume and spin, first in r²SCAN (500 eV) from distorted starts and from the neighbouring charges' structures, and then in HSE06 (450 eV) from the best of those, at the k-point (¼, ¼, ¼), with Γ too for the band edges. Spin–orbit coupling and zero-point motion are left out. Charged cells have Kumagai and Oba's correction, and vertical levels that of Gake et al., both in our own code, with the film's dielectric constants from perturbation theory in r²SCAN, at Γ in one to three of its cells.", "known_error": "In our tests, mostly on vacancies, H and main-group guests in oxides and nitrides, a site's thermodynamic level in HSE06 moved by 0.05 eV in VASP at the same structures (root mean square), by 0.2 in a cell four times as large, and by 0.2 with 60% more starts, which moved a mean of six sites by 0.1. Most hardly moved, and a few by 1 eV or more. Those starts moved HSE06's vertical levels by 0.4 eV, and formation energies in both HSE06 and r²SCAN by 0.2, apart from two sites in Si₃N₄. Where we compared them, HSE06's gaps of such cells lay from about 1.5 eV under measured ones (SiO₂ and AlN) to about 1 over (Nb₂O₅), so whether a level near an edge is in a real film's gap isn't settled.", "check_against_measurements": "In HSE06, eleven vertical levels in amorphous oxides were 0.9 eV from measured absorption, photoemission and detrapping energies (root mean square), which misses our bar of 0.6, though an absorption also has the attraction that these leave out. The error in a change was 1.2 eV, against 2.1 for predicting none. HSE06's thermodynamic levels in two silicate glasses failed against redox potentials in melts: under 80% of pairs were in order, and changes were worse than predicting none. A melt compensates each charge and these cells don't, and the errors follow the defect's charge, by about 1 eV for each unit.", "definitions": "A level is the Fermi level at which two relaxed charges are equal in energy, whatever barrier lies between them. A vertical level keeps the atoms of its first charge, and has no attraction between electron and hole. Each method's edges are its own highest filled and lowest empty levels of the same cell with nothing added. They can be tail states, and they and the film's own traps can lie on the miscoordinated atoms that a fast quench leaves. U is the level at which a charge gains an electron less that at which it loses one. It is given only at sites where every carrier is on or beside the defect, so its mean needn't be the difference of the mean levels. A carrier counts as spread if under about half of it lies in a sphere of 15 atoms' volume. So small a cell can't hold a shallow, hydrogen-like state. A state with no unpaired electron is spin-restricted. Each method has its own state of each charge, which is the lowest that it found, except that one with a spread carrier has to be 0.7 eV lower to count, and one with a carrier trapped elsewhere 0.5 eV. Charges that weren't tried can be lower, as the film itself can trap further carriers. A bond is any contact within 0.45 Å of the covalent radii's sum that no third atom bridges at over 80°. Formation energies have the Fermi level at the method's own valence edge, and exchange atoms with Cl₂ molecules and O₂ molecules. They leave out what the glass itself gained, where undoing the defect shows a gain. An atom's spin or share is that in its Voronoi cell.", "charges_tried": ["+1", "0", "−1"], "site": "2 of 6", "place_angstrom": [2.08, 5.3, 6.12], "bonds_of_the_O_that_was_there_in_r2scan": "Ge at 1.74, Ge at 1.74 Å", "the_host_cells_atoms_by_number_of_bonds_in_r2scan": {"Ge": {"4": 36}, "O": {"2": 72}}, "structure_before_relaxing_made_from_the_r2scan_host": {"lattice_angstrom": [[11.994, -0.055, -0.457], [-0.064, 13.009, -0.021], [-0.457, 0.013, 11.754]], "positions_angstrom": {"Ge1": [7.3, 2.34, 7.74], "Ge2": [1.09, 11.44, 0.11], "Ge3": [5.47, 3.15, 1.85], "Ge4": [3.83, 7.28, 7.82], "Ge5": [9.53, 8.63, 2.75], "Ge6": [8.11, 8.25, 7.25], "Ge7": [3.83, 7.45, 4.79], "Ge8": [6.72, 4.62, 4.1], "Ge9": [0.98, 6.2, 7.11], "Ge10": [3.81, 0.71, 3.23], "Ge11": [1.48, 1.6, 10.77], "Ge12": [1.47, 12.85, 5.11], "Ge13": [7.43, 9.04, 10.18], "Ge14": [3.12, 9.73, 11.31], "Ge15": [3.67, 4.79, 3.41], "Ge16": [11.74, 3.31, 0.39], "Ge17": [9.01, 2.86, 5.45], "Ge18": [10.55, 12.72, -0.31], "Ge19": [7.4, 6.18, 11.47], "Ge20": [8.37, 11.04, 0.94], "Ge21": [4.8, 7.33, 10.65], "Ge22": [1.98, 1.33, 7.74], "Ge23": [4.63, 1.23, 11.28], "Ge24": [10.37, 5.74, 1.64], "Ge25": [10.98, 8.35, 5.73], "Ge26": [3.99, 10.48, 8.29], "Ge27": [5.05, 0.28, 8.36], "Ge28": [9.55, 2.2, 9.81], "Ge29": [11.16, 3.31, 3.51], "Ge30": [7.72, 5.34, 8.5], "Ge31": [1.89, 3.65, 5.6], "Ge32": [5.19, 11.58, 1.57], "Ge33": [1.78, 9.92, 6.02], "Ge34": [0.87, 13.34, 2.28], "Ge35": [10.55, 4.41, 7.74], "Ge36": [6.94, 7.78, 4.35], "O37": [7.86, 2.24, 9.4], "O38": [2.5, 1.13, 2.12], "O39": [5.7, 6.48, 11.89], "O40": [-1.41, 2.97, 9.07], "O41": [10.24, 8.97, 4.3], "O42": [6.8, 4.12, 2.42], "O43": [7.4, 3.29, 4.96], "O44": [4.49, 12.12, 3.08], "O45": [7.03, 4.07, 7.52], "O46": [4.67, 12.85, 0.51], "O47": [6.0, 2.44, 0.37], "O48": [1.86, 9.96, -0.32], "O49": [9.89, 4.22, 6.12], "O50": [8.22, 7.65, 10.91], "O51": [9.85, 2.27, 4.05], "O52": [0.22, 9.52, 6.7], "O53": [3.33, 0.41, 8.34], "O54": [7.82, 8.27, 2.91], "O55": [1.02, 1.81, 9.09], "O56": [7.39, 8.74, 5.74], "O57": [11.37, 11.22, -0.68], "O58": [2.59, 8.61, 5.21], "O59": [0.21, 3.27, 5.37], "O60": [2.58, 3.56, 4.01], "O61": [3.15, 2.06, 10.89], "O62": [9.46, 5.46, 8.6], "O63": [4.46, 10.11, 1.01], "O64": [5.26, 8.08, 3.99], "O65": [5.27, 11.62, 7.91], "O66": [11.98, 2.78, 2.06], "O67": [4.09, 4.27, 1.8], "O68": [0.99, 0.32, 6.7], "O69": [3.06, 6.42, 3.59], "O70": [5.6, 0.65, 9.97], "O71": [11.61, 5.08, 0.57], "O72": [0.65, 2.89, 11.63], "O73": [2.58, 10.77, 7.31], "O74": [4.51, 8.89, 7.85], "O75": [4.41, 6.71, 6.28], "O76": [2.59, 2.71, 6.87], "O77": [0.31, 13.44, 3.92], "O78": [5.04, 4.74, 4.51], "O79": [6.9, 11.31, 1.81], "O80": [9.74, 2.93, 11.39], "O81": [2.06, 7.32, 7.94], "O82": [3.62, 10.73, 9.97], "O83": [7.93, 9.41, 8.55], "O84": [9.83, 8.08, 7.01], "O85": [5.72, 8.79, 10.31], "O86": [9.55, 10.11, 1.82], "O87": [4.5, 6.4, 9.18], "O88": [3.26, 7.99, 11.12], "O89": [7.21, 6.86, 7.81], "O90": [7.19, 5.08, 10.13], "O91": [11.65, 13.74, 0.64], "O92": [10.46, 4.89, 3.18], "O93": [1.53, 11.14, 4.8], "O94": [1.25, 11.67, 1.85], "O95": [-2.0, 0.58, 10.39], "O96": [11.81, 6.82, 5.54], "O97": [8.61, 1.74, 6.73], "O98": [5.07, 1.9, 3.04], "O99": [8.75, 5.49, 1.02], "O100": [12.15, 5.08, 7.77], "O101": [1.73, 12.87, -0.7], "O102": [9.11, 12.6, 0.67], "O103": [3.1, 0.61, 4.83], "O104": [7.48, 6.12, 4.56], "O105": [7.74, 10.5, 11.05], "O106": [5.89, 1.41, 7.34], "O107": [10.54, 7.45, 1.95], "Cl108": [2.08, 5.3, 6.12]}}, "gap_in_hse06_ev": 5.3, "gap_in_r2scan_ev": 4.03, "levels": [{"charges": "+1/0", "above_valence_edge_in_hse06_ev": 4.19, "below_conduction_edge_in_hse06_ev": 1.11, "above_valence_edge_in_r2scan_ev": 3.2, "notes_on_hse06": ["Here a carrier lies mainly on the film's atoms beyond the defect's first neighbours at charge 0, in a trap that the film has anyway or that the defect made."]}, {"charges": "0/−1", "above_valence_edge_in_hse06_ev": 3.81, "below_conduction_edge_in_hse06_ev": 1.49, "above_valence_edge_in_r2scan_ev": 2.82, "notes_on_hse06": ["Here a carrier lies mainly on the film's atoms beyond the defect's first neighbours at charge 0, in a trap that the film has anyway or that the defect made."]}, {"charges": "+1/−1", "above_valence_edge_in_hse06_ev": 4.0, "below_conduction_edge_in_hse06_ev": 1.3, "above_valence_edge_in_r2scan_ev": 3.01}], "vertical_levels": [{"from_charge": "−1", "to_charge": "0", "above_valence_edge_in_hse06_ev": 1.39, "below_conduction_edge_in_hse06_ev": 3.91}], "states_in_hse06": [{"charge": "+1", "unpaired_electrons": 0, "lowest_of_the_charges_tried_at_fermi_levels": "below 4.00 eV", "formation_energy_in_hse06_ev": -0.34, "formation_energy_in_r2scan_ev": 0.53, "correction_included_in_hse06_ev": 0.31, "bonds_of_the_added_Cl": "Ge at 2.12 Å", "unpaired_electrons_tried_in_either_method": [0], "starts": {"HSE06": 2, "r²SCAN": 7}, "largest_force_ev_per_angstrom": 0.015, "relaxed_positions_of_atoms_that_moved_over_0.15_angstrom": {"Ge2": [1.04, 11.41, -0.06], "Ge3": [5.52, 3.37, 1.73], "Ge5": [9.55, 8.49, 2.9], "Ge6": [8.09, 8.62, 7.37], "Ge9": [0.76, 6.32, 7.46], "Ge10": [3.76, 0.89, 2.94], "Ge13": [7.37, 9.08, 10.38], "Ge15": [3.76, 5.01, 3.28], "Ge18": [10.41, 12.57, -0.3], "Ge20": [8.37, 10.97, 1.26], "Ge21": [4.8, 7.29, 10.8], "Ge22": [2.05, 1.52, 7.68], "Ge25": [10.9, 8.71, 6.02], "Ge28": [9.42, 2.09, 9.83], "Ge29": [11.15, 3.17, 3.42], "Ge30": [7.9, 5.42, 8.44], "Ge31": [2.1, 2.9, 5.05], "Ge32": [5.17, 11.66, 1.73], "Ge33": [1.88, 10.09, 6.03], "Ge34": [0.78, 13.21, 2.15], "Ge35": [10.66, 4.16, 7.78], "O38": [2.35, 1.12, 1.95], "O40": [-1.44, 2.7, 9.08], "O41": [10.18, 8.29, 4.5], "O44": [4.39, 12.32, 3.18], "O45": [7.13, 4.18, 7.46], "O46": [4.81, 13.11, 0.8], "O47": [6.02, 2.61, 0.26], "O48": [1.88, 9.97, -0.49], "O49": [10.11, 4.0, 6.12], "O52": [0.16, 9.92, 6.16], "O53": [3.33, 0.5, 8.21], "O55": [1.13, 2.0, 9.04], "O56": [7.31, 8.87, 5.83], "O59": [0.38, 2.88, 5.09], "O60": [2.52, 3.85, 3.7], "O62": [9.63, 5.29, 8.6], "O63": [4.33, 10.28, 1.11], "O64": [5.29, 8.17, 4.14], "O66": [11.88, 2.62, 1.94], "O67": [4.23, 4.56, 1.66], "O68": [1.03, 0.53, 6.63], "O69": [3.18, 6.62, 3.53], "O73": [2.43, 10.59, 7.6], "O75": [4.2, 6.64, 6.33], "O76": [2.62, 2.89, 6.7], "O77": [0.23, 13.17, 3.81], "O79": [6.84, 11.29, 2.04], "O81": [2.09, 7.17, 8.18], "O82": [3.77, 10.72, 10.07], "O83": [7.62, 9.58, 8.74], "O84": [9.68, 9.28, 7.11], "O85": [5.67, 8.79, 10.57], "O86": [9.55, 10.09, 2.2], "O88": [3.28, 7.99, 11.32], "O89": [7.59, 6.99, 7.77], "O90": [7.26, 5.18, 10.03], "O91": [11.61, 13.61, 0.49], "O93": [2.16, 11.43, 4.95], "O94": [1.27, 11.6, 1.67], "O95": [-2.39, 0.43, 10.46], "O96": [11.39, 7.32, 6.94], "O98": [4.93, 2.16, 2.89], "O100": [12.28, 4.81, 7.83], "O101": [1.64, 12.86, -0.88], "O102": [9.17, 12.48, 0.91], "O103": [2.78, 1.19, 4.56], "O104": [7.42, 6.15, 4.71], "O105": [7.76, 10.43, 11.37], "Cl108": [1.12, 5.87, 5.43]}}, {"charge": "0", "unpaired_electrons": 1, "carriers": "some trapped elsewhere in the film", "formation_energy_in_hse06_ev": 3.85, "formation_energy_in_r2scan_ev": 3.72, "bonds_of_the_added_Cl": "Ge at 2.10 Å", "atoms_with_most_spin": [{"atom": "Ge9", "spin": 0.6, "from_the_added_atom_angstrom": 3.2, "bonds": "O at 1.77, O at 1.77, O at 1.79 Å"}, {"atom": "O100", "spin": 0.13, "from_the_added_atom_angstrom": 3.1, "bonds": "Ge at 1.75, Ge at 1.79 Å"}, {"atom": "O96", "spin": 0.11, "from_the_added_atom_angstrom": 2.7, "bonds": "Ge at 1.73, Ge at 1.77 Å"}], "unpaired_electrons_tried_in_either_method": [1], "starts": {"HSE06": 2, "r²SCAN": 16}, "largest_force_ev_per_angstrom": 0.038, "relaxed_positions_of_atoms_that_moved_over_0.15_angstrom": {"Ge5": [9.5, 8.49, 2.9], "Ge6": [8.0, 8.54, 7.37], "Ge9": [0.45, 6.73, 8.56], "Ge13": [7.34, 9.05, 10.37], "Ge20": [8.41, 10.96, 1.21], "Ge21": [4.76, 7.26, 10.8], "Ge22": [1.98, 1.53, 7.66], "Ge25": [10.85, 8.59, 6.04], "Ge28": [9.43, 2.09, 9.86], "Ge29": [11.1, 3.17, 3.43], "Ge31": [1.76, 3.71, 5.43], "Ge35": [10.65, 4.24, 7.82], "O39": [5.72, 6.34, 11.93], "O40": [-1.49, 2.78, 9.11], "O41": [10.11, 8.31, 4.51], "O46": [4.85, 12.89, 0.57], "O49": [10.11, 4.02, 6.16], "O52": [0.09, 9.84, 6.32], "O53": [3.3, 0.58, 8.21], "O56": [7.29, 8.84, 5.81], "O59": [0.26, 2.9, 5.16], "O64": [5.23, 8.12, 4.17], "O65": [5.13, 11.66, 7.83], "O66": [11.89, 2.67, 1.97], "O68": [1.02, 0.48, 6.65], "O73": [2.43, 10.56, 7.56], "O75": [4.15, 6.62, 6.38], "O76": [2.48, 3.0, 6.84], "O77": [0.34, 13.25, 3.85], "O79": [6.88, 11.24, 1.99], "O81": [2.06, 7.39, 8.21], "O82": [3.76, 10.69, 10.04], "O83": [7.54, 9.54, 8.72], "O84": [9.66, 9.05, 7.22], "O85": [5.64, 8.77, 10.62], "O86": [9.58, 10.07, 2.17], "O88": [3.24, 7.96, 11.29], "O89": [7.42, 6.94, 7.79], "O93": [1.97, 11.3, 4.9], "O94": [1.33, 11.6, 1.72], "O95": [-2.27, 0.44, 10.49], "O96": [11.45, 7.11, 6.71], "O100": [12.25, 4.9, 8.04], "O102": [9.2, 12.48, 0.89], "O103": [3.08, 0.87, 4.79], "O105": [7.81, 10.39, 11.33], "Cl108": [1.22, 5.73, 5.65]}}, {"charge": "−1", "unpaired_electrons": 0, "carriers": "on or beside the defect", "lowest_of_the_charges_tried_at_fermi_levels": "above 4.00 eV", "formation_energy_in_hse06_ev": 7.66, "formation_energy_in_r2scan_ev": 6.54, "correction_included_in_hse06_ev": 0.18, "bonds_of_the_added_Cl": "Ge at 2.13 Å", "unpaired_electrons_tried_in_either_method": [0, 2], "starts": {"HSE06": 1, "r²SCAN": 20}, "largest_force_ev_per_angstrom": 0.028, "relaxed_positions_of_atoms_that_moved_over_0.15_angstrom": {"Ge4": [4.25, 7.77, 7.52], "Ge5": [9.74, 8.57, 2.82], "Ge6": [8.13, 8.52, 7.25], "Ge7": [4.0, 7.64, 4.51], "Ge9": [0.54, 6.55, 8.26], "Ge12": [1.51, 12.64, 5.18], "Ge14": [3.17, 9.79, 11.12], "Ge20": [8.43, 10.97, 1.1], "Ge21": [4.82, 7.42, 10.49], "Ge25": [11.09, 8.4, 5.94], "Ge26": [4.29, 10.67, 8.13], "Ge27": [5.03, 0.53, 8.36], "Ge28": [9.41, 2.11, 9.87], "Ge30": [7.92, 5.47, 8.41], "Ge33": [2.06, 9.7, 6.16], "Ge34": [0.91, 13.19, 2.32], "Ge35": [10.6, 4.19, 7.71], "O39": [5.67, 6.43, 11.66], "O40": [-1.58, 2.77, 9.07], "O41": [10.55, 8.75, 4.32], "O45": [7.2, 4.21, 7.45], "O48": [1.9, 10.03, -0.56], "O49": [9.86, 4.04, 6.12], "O52": [0.41, 9.49, 6.79], "O54": [8.07, 8.1, 2.95], "O58": [2.84, 8.87, 4.77], "O60": [2.44, 3.7, 4.01], "O62": [9.66, 5.44, 8.5], "O64": [5.47, 8.1, 3.66], "O65": [5.47, 11.95, 7.89], "O69": [3.21, 6.47, 3.46], "O70": [5.56, 0.81, 9.99], "O73": [3.0, 10.95, 7.02], "O74": [5.19, 9.23, 7.74], "O75": [4.77, 7.07, 6.01], "O77": [0.38, 13.26, 3.96], "O79": [6.88, 11.16, 1.86], "O81": [2.61, 8.33, 7.4], "O82": [3.75, 10.76, 9.8], "O83": [7.86, 9.6, 8.6], "O84": [9.83, 8.75, 7.08], "O85": [5.75, 8.9, 10.45], "O86": [9.63, 10.1, 2.0], "O87": [4.6, 6.72, 8.9], "O88": [3.27, 8.04, 10.97], "O89": [7.43, 7.01, 7.8], "O90": [7.36, 5.12, 10.02], "O93": [1.49, 10.96, 4.96], "O95": [-2.22, 0.48, 10.52], "O96": [11.53, 6.76, 6.29], "O97": [8.47, 1.66, 6.72], "O100": [12.23, 4.67, 7.78], "O102": [9.16, 12.54, 0.87], "O105": [7.89, 10.49, 11.19], "O106": [5.72, 1.79, 7.39], "Cl108": [2.25, 5.67, 6.32]}}]}